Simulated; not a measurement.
{"material": "amorphous Nd₀.₇Al₀.₃O₁.₀₉N₀.₂₇ on InGaSb₂", "family": "amorphous insulators on silicon, germanium and other cubic channels", "design": {"channel": "InGaSb2", "host": "Nd", "guest": "Al", "share": 0.3, "nitrogen": 0.2}, "what": "one cell of amorphous Nd₀.₇Al₀.₃O₁.₀₉N₀.₂₇", "formula": "Al13Nd31N12O48", "method": "Quenched from the melt with the learned potential PET-MAD, which also gave the vibrations, and relaxed with its cell in r²SCAN (our DFT code). The gap with vibrations is from one snapshot, so its difference from the gap at rest is noisy. A gap is at Γ. It passes over one filled level for every 20 anions, and up to as many empty ones that are spread over fewer than ten atoms. The optical permittivity is from r²SCAN in VASP.", "check_against_measurements": {"summary": "This method failed its check, against internal photoemission from one group on 12 channels and photoemission from seven groups on silicon. Between channels, a change in the insulator's conduction edge over the channel's valence edge was 0.68 eV off (root mean square), where 0.5 was allowed and predicting no change gives 0.70. A change of insulator was 0.69 eV off for electrons, against 0.64, and 0.87 for holes, against 0.92. Without silica, both were about twice as far off as predicting no change. Against internal photoemission, the conduction edges of insulators other than silica lay 0.5 eV too low on silicon, on average, and 0.5 eV too high on germanium. Barriers for holes were 0.7 eV too high on average, and Al₂O₃'s and HfO₂'s on silicon 0.9 to 2.3 eV too high. Nine of the alloy channels weren't compared, SiGe among them. The channel's gap, which the barrier for electrons subtracts, is unchecked, as are the density, the permittivity and the bonds.", "properties": {}}, "known_limit": "Where our DFT code holds a lanthanide's 4f shell in the core, it uses pslibrary's PAW files with an added f projector. That projector was set by agreement with VASP, so a repeat in VASP isn't wholly independent.", "caveats": ["The learned potential treated Nd as La. DFT has Nd with its 4f shell in the core, so the edges leave out any 4f levels.", "By our own rule, a cell is partly crystallised if its cations' strongest Bragg peak is over half a perfect crystal's. Glassy ones have 0.15 to 0.4 of it, and some lie between.", "The hybrid's gaps of these glasses can miss those of real films by about 2 eV either way. Silica's is 9.9 eV against a measured 8.9 (Afanas'ev and Stesmans, 2000)."], "quench_ps": 14.1, "partly_crystallised": false, "density_g_cm3": 5.756, "optical_permittivity_zz": 4.254, "gap_ev": {"r2scan": 2.649, "hse06": 3.379, "dielectric_dependent_pbe0": 3.986, "dielectric_dependent_pbe0_with_vibrations": 3.889}, "cations": {"Al": {"anions_around": 4.0, "median_bond_angstrom": 1.81}, "Nd": {"anions_around": 5.968, "median_bond_angstrom": 2.424}}, "largest_force_left_ev_angstrom": 0.049, "structure_from_learned_potential": {"lattice_angstrom": [[11.98, 0.0, 0.0], [0.0, 11.98, 0.0], [0.0, 0.0, 11.98]], "sites_fractional": [["O", 0.7765, 0.6621, 0.5125], ["O", 0.137, 0.698, 0.8164], ["Nd", 0.9483, 0.6624, 0.1055], ["O", 0.3003, 0.4625, 0.8886], ["Al", 0.2002, 0.3281, 0.289], ["Nd", 0.208, 0.582, 0.3022], ["O", 0.8775, 0.8062, 0.2156], ["O", 0.0022, 0.03, 0.956], ["Nd", 0.3733, 0.1033, 0.16], ["O", 0.4644, 0.8178, 0.8586], ["O", 0.8262, 0.347, 0.8492], ["Nd", 0.3265, 0.0927, 0.4585], ["Nd", 0.4556, 0.8853, 0.6671], ["Nd", 0.9254, 0.1906, 0.3469], ["O", 0.3121, 0.8958, 0.5042], ["Nd", 0.2746, 0.1558, 0.7713], ["Al", 0.6309, 0.5796, 0.1029], ["N", 0.1876, 0.4173, 0.415], ["Nd", 0.1287, 0.3786, 0.9517], ["O", 0.441, 0.4266, 0.5134], ["Nd", 0.8513, 0.9427, 0.0606], ["Nd", 0.6433, 0.7025, 0.8763], ["Al", 0.2392, 0.8197, 0.1379], ["Al", 0.3561, 0.4259, 0.754], ["O", 0.2557, 0.2294, 0.0211], ["Nd", 0.0387, 0.883, 0.3046], ["O", 0.281, 0.8251, 0.9979], ["O", 0.1003, 0.2619, 0.7973], ["Nd", 0.7404, 0.7174, 0.3298], ["O", 0.3992, 0.514, 0.2415], ["O", 0.08, 0.9527, 0.7014], ["Nd", 0.9198, 0.1706, 0.8397], ["O", 0.9812, 0.2687, 0.0121], ["Al", 0.7685, 0.3449, 0.479], ["O", 0.6939, 0.0328, 0.1973], ["O", 0.9483, 0.7837, 0.953], ["Nd", 0.9437, 0.5724, 0.4924], ["Al", 0.79, 0.1692, 0.5988], ["O", 0.4279, 0.5518, 0.7157], ["O", 0.2916, 0.9764, 0.834], ["O", 0.8554, 0.5541, 0.2566], ["Al", 0.7613, 0.4386, 0.2694], ["Al", 0.0552, 0.0547, 0.5966], ["N", 0.7322, 0.3367, 0.6284], ["Nd", 0.3873, 0.3981, 0.0686], ["O", 0.4082, 0.0813, 0.6415], ["N", 0.5843, 0.6874, 0.2147], ["Al", 0.2944, 0.456, 0.5175], ["N", 0.5093, 0.7188, 0.5473], ["O", 0.9162, 0.3731, 0.4561], ["N", 0.6823, 0.4448, 0.4001], ["N", 0.4889, 0.5853, 0.0263], ["Nd", 0.3268, 0.6621, 0.8723], ["Nd", 0.6337, 0.0019, 0.8566], ["O", 0.075, 0.7023, 0.4121], ["O", 0.5026, 0.2564, 0.1467], ["N", 0.9416, 0.1544, 0.6223], ["Nd", 0.4263, 0.8023, 0.3832], ["Nd", 0.4984, 0.3601, 0.3432], ["Nd", 0.1464, 0.7952, 0.5856], ["O", 0.2493, 0.4121, 0.6525], ["O", 0.663, 0.4434, 0.1533], ["O", 0.3431, 0.7364, 0.2056], ["Nd", 0.0676, 0.3224, 0.6019], ["Al", 0.3822, 0.9186, 0.9331], ["N", 0.7558, 0.1926, 0.4463], ["O", 0.0945, 0.2306, 0.2669], ["O", 0.3216, 0.2429, 0.299], ["O", 0.1222, 0.7356, 0.1682], ["O", 0.0482, 0.9672, 0.4764], ["Nd", 0.9569, 0.6356, 0.8033], ["O", 0.202, 0.9559, 0.1811], ["Al", 0.3885, 0.6495, 0.6074], ["Al", 0.8073, 0.4256, 0.7263], ["O", 0.7516, 0.6026, 0.02], ["Nd", 0.0926, 0.1297, 0.1021], ["N", 0.6899, 0.0766, 0.6706], ["Nd", 0.6333, 0.0487, 0.3919], ["O", 0.8188, 0.3077, 0.2167], ["O", 0.3171, 0.7487, 0.69], ["O", 0.9632, 0.7282, 0.6339], ["Nd", 0.8387, 0.4109, 0.0223], ["O", 0.6614, 0.8342, 0.7321], ["O", 0.9577, 0.0398, 0.2152], ["Nd", 0.6813, 0.1987, 0.1151], ["O", 0.7425, 0.5591, 0.752], ["O", 0.2018, 0.4246, 0.1682], ["O", 0.7602, 0.1109, 0.9622], ["N", 0.4593, 0.979, 0.3048], ["Nd", 0.5723, 0.8866, 0.1336], ["O", 0.1761, 0.1453, 0.5876], ["N", 0.4728, 0.0086, 0.0122], ["Al", 0.447, 0.6346, 0.1689], ["O", 0.7249, 0.883, 0.4352], ["O", 0.4977, 0.1893, 0.4513], ["Nd", 0.6224, 0.5507, 0.5756], ["O", 0.4197, 0.2959, 0.7706], ["O", 0.2917, 0.6079, 0.5037], ["N", 0.6913, 0.8635, 0.9792], ["Nd", 0.7958, 0.8559, 0.6057], ["O", 0.9461, 0.4735, 0.6786], ["Nd", 0.5487, 0.2281, 0.6347], ["Nd", 0.1082, 0.8848, 0.8787], ["O", 0.9886, 0.5188, 0.9721]]}, "structure_after_r2scan": {"lattice_angstrom": [[11.983, 0.27, 0.153], [0.27, 11.657, -0.044], [0.153, -0.044, 11.901]], "sites_fractional": [["O", 0.7771, 0.6586, 0.5047], ["O", 0.1383, 0.6832, 0.8297], ["Nd", 0.9622, 0.6633, 0.1103], ["O", 0.3039, 0.4562, 0.8951], ["Al", 0.1966, 0.3306, 0.2984], ["Nd", 0.2089, 0.5901, 0.3115], ["O", 0.8749, 0.8099, 0.2176], ["O", 0.0071, 0.0261, 0.9533], ["Nd", 0.3746, 0.1103, 0.1602], ["O", 0.4601, 0.8138, 0.8559], ["O", 0.8204, 0.3511, 0.8557], ["Nd", 0.3422, 0.0941, 0.4536], ["Nd", 0.4544, 0.8719, 0.6647], ["Nd", 0.9277, 0.201, 0.3315], ["O", 0.3078, 0.8948, 0.4915], ["Nd", 0.2759, 0.1513, 0.7522], ["Al", 0.6286, 0.5791, 0.0969], ["N", 0.1709, 0.4203, 0.427], ["Nd", 0.131, 0.3745, 0.9464], ["O", 0.428, 0.4385, 0.5125], ["Nd", 0.8557, 0.9459, 0.0546], ["Nd", 0.6355, 0.6981, 0.8729], ["Al", 0.2392, 0.8207, 0.1418], ["Al", 0.3563, 0.4179, 0.7558], ["O", 0.2525, 0.2366, 0.0381], ["Nd", 0.0349, 0.8876, 0.3014], ["O", 0.2795, 0.8208, 0.9997], ["O", 0.1056, 0.2585, 0.7973], ["Nd", 0.7429, 0.7116, 0.3228], ["O", 0.3991, 0.5179, 0.2461], ["O", 0.1007, 0.9525, 0.698], ["Nd", 0.9255, 0.1739, 0.8437], ["O", 0.9861, 0.2686, 0.0138], ["Al", 0.7704, 0.343, 0.4808], ["O", 0.6982, 0.0391, 0.188], ["O", 0.9566, 0.7854, 0.9619], ["Nd", 0.9491, 0.5767, 0.5065], ["Al", 0.8026, 0.1617, 0.5995], ["O", 0.424, 0.5463, 0.7191], ["O", 0.2846, 0.9892, 0.8522], ["O", 0.8477, 0.5479, 0.2341], ["Al", 0.7541, 0.4362, 0.264], ["Al", 0.061, 0.0541, 0.5947], ["N", 0.7286, 0.3394, 0.6306], ["Nd", 0.3755, 0.4032, 0.0789], ["O", 0.4203, 0.069, 0.6344], ["N", 0.5835, 0.6909, 0.2147], ["Al", 0.2797, 0.4553, 0.5239], ["N", 0.501, 0.7095, 0.5438], ["O", 0.9154, 0.377, 0.458], ["N", 0.6779, 0.44, 0.3977], ["N", 0.4852, 0.5913, 0.0267], ["Nd", 0.3282, 0.6574, 0.8716], ["Nd", 0.6344, 0.9978, 0.8572], ["O", 0.0652, 0.7047, 0.41], ["O", 0.4981, 0.2606, 0.1431], ["N", 0.9493, 0.1588, 0.6358], ["Nd", 0.4418, 0.8082, 0.3789], ["Nd", 0.4951, 0.3648, 0.3482], ["Nd", 0.149, 0.7964, 0.5732], ["O", 0.245, 0.4048, 0.6605], ["O", 0.6611, 0.4382, 0.1462], ["O", 0.3405, 0.7429, 0.2204], ["Nd", 0.0652, 0.3215, 0.6027], ["Al", 0.3805, 0.9176, 0.9381], ["N", 0.7709, 0.1852, 0.4494], ["O", 0.1066, 0.2224, 0.2685], ["O", 0.3273, 0.2522, 0.3101], ["O", 0.125, 0.7356, 0.1756], ["O", 0.0419, 0.9627, 0.4772], ["Nd", 0.9595, 0.6415, 0.8121], ["O", 0.1995, 0.9611, 0.1839], ["Al", 0.3808, 0.6413, 0.6056], ["Al", 0.8026, 0.4282, 0.7304], ["O", 0.7464, 0.5997, 0.0083], ["Nd", 0.0959, 0.1257, 0.098], ["N", 0.706, 0.0637, 0.6677], ["Nd", 0.643, 0.0546, 0.379], ["O", 0.8171, 0.3026, 0.208], ["O", 0.3096, 0.7494, 0.692], ["O", 0.9595, 0.7351, 0.6407], ["Nd", 0.8459, 0.4166, 0.0284], ["O", 0.6474, 0.8302, 0.7255], ["O", 0.9552, 0.0435, 0.2088], ["Nd", 0.6789, 0.208, 0.1032], ["O", 0.7318, 0.5662, 0.7455], ["O", 0.198, 0.436, 0.1822], ["O", 0.761, 0.1106, 0.9533], ["N", 0.4644, 0.9914, 0.3039], ["Nd", 0.584, 0.892, 0.1308], ["O", 0.1802, 0.1442, 0.5763], ["N", 0.4744, 0.0044, 0.0148], ["Al", 0.4462, 0.6394, 0.1723], ["O", 0.6905, 0.875, 0.4322], ["O", 0.5116, 0.1945, 0.4537], ["Nd", 0.625, 0.5518, 0.573], ["O", 0.4222, 0.2823, 0.7645], ["O", 0.2702, 0.612, 0.5144], ["N", 0.6992, 0.8601, 0.9723], ["Nd", 0.7812, 0.8558, 0.5998], ["O", 0.944, 0.4741, 0.6867], ["Nd", 0.5606, 0.2164, 0.6348], ["Nd", 0.1182, 0.8811, 0.8725], ["O", 0.9925, 0.5198, 0.9743]]}, "run_times": ["r²SCAN and HSE06 on the channel's crystal in our DFT code (8 atoms): 296 s on 16 vCPUs (Intel Xeon).", "melt, quench and vibrations of the glass with PET-MAD, 6 runs (104 atoms): 889 to 1,628 s each on 4 vCPUs (Intel Xeon).", "r²SCAN relaxation of the glass in our DFT code, 6 runs (104 atoms): 188 to 490 s each on 16 vCPUs (AMD EPYC).", "levels of the glass in our DFT code, once with HSE06 and twice with dielectric-dependent PBE0, 6 runs (104 atoms): 251 to 477 s each on 16 vCPUs (AMD EPYC).", "melt and quench of the insulator on the channel with PET-MAD, 10 runs (264 atoms): 1,283 to 1,765 s each on 16 vCPUs (AMD EPYC).", "r²SCAN relaxation of the stack in our DFT code, 10 runs (264 atoms): 580 to 1,126 s each on 16 vCPUs (AMD EPYC, Intel Xeon)."]}